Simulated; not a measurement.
{"formula": "LaRh2AsP", "space_group": "P4/nmm", "property": "relaxed structure and formation energy", "method": {"name": "r²SCAN", "program": "dft", "known_error": "On compounds other than oxides and halides in our tests, it missed measured formation enthalpies by 0.06 eV per atom and volumes by 1.6% on average. Its competing phases and elements may have used any of our builds. Put on one zero, their energies agreed within 0.13 meV per atom in nine of ten, but about one magnetic run in fifty ended in another state."}, "notes": ["A learned potential took the relaxation's first steps, and DFT finished it. No distortion of lower symmetry was looked for, except any that an order of spins or orbitals brings, so the crystal may be unstable against one.", "The hull is built from a list of measured and predicted phases of these elements, in the same method. Most of those were relaxed by a learned potential and then loosely by DFT, which in a few left the potential's cell as it was.", "In our tests the cohesive energies of 22 transition metals missed by 0.4 eV per atom on average, and a compound carries its elements' errors in proportion.", "The states at the Fermi level are averaged over about 0.1 eV.", "A label such as Rh1 counts that element's sites, in the structure's order.", "Our list of phases has no other structure of this formula, so none was compared.", "The calculation leaves out spin–orbit coupling, which is strong on Rh, and can change or remove the moments, and with them the order and any gap."], "caution": "Some of these results are doubtful; see the notes after them.", "structure": {"origin_choice": 2, "cell": {"a": 4.262, "c": 9.771}, "sites": [["La", "2c", 0.25, 0.25, 0.2501], ["Rh", "2a", 0.75, 0.25, 0], ["Rh", "2c", 0.25, 0.25, 0.6291], ["As", "2b", 0.75, 0.25, 0.5], ["P", "2c", 0.25, 0.25, 0.8707]], "relaxed_in": "r²SCAN", "before_relaxation": {"source": "a calculated one from the Open Quantum Materials Database", "space_group": "P4/nmm", "origin_choice": 2, "cell": {"a": 4.244, "c": 9.967}, "sites": [["La", "2c", 0.25, 0.25, 0.2489], ["Rh", "2a", 0.75, 0.25, 0], ["Rh", "2c", 0.25, 0.25, 0.633], ["As", "2b", 0.75, 0.25, 0.5], ["P", "2c", 0.25, 0.25, 0.8686]]}}, "values": {"formation_energy_eV_per_atom": -1.126, "energy_above_hull_meV_per_atom": 116, "cohesive_energy_eV_per_atom": 5.34, "band_gap_eV": 0.0, "states_at_fermi_level_per_eV_per_atom": 0.55, "unenhanced_sommerfeld_coefficient_mJ_per_K2_per_mol_of_atoms": 1.3, "density_g_per_cm3": 8.43, "volume_Å3_per_atom": 17.75, "magnetic_order": "ferromagnetic", "kind_of_order_is_decided_in_this_method": false, "net_moment_μB_per_formula_unit": 0.4, "dimensions_of_bonding": 3, "is_polar": false, "nearest_neighbours_Å": {"Rh–P": 2.36, "Rh–As": 2.48, "La–Rh": 3.24}, "neighbours": {"La": "8 Rh at 3.24 Å, 4 P at 3.24 Å and 4 As at 3.24 Å [1 more P at 3.71 Å]", "Rh1": "4 P at 2.48 Å, 4 Rh at 3.01 Å and 4 La at 3.24 Å [RhP₄ tetrahedron, angles 105 to 119°]", "Rh2": "1 P at 2.36 Å, 4 As at 2.48 Å and 4 La at 3.24 Å [distorted RhPAs₄ square pyramid]", "As": "4 Rh at 2.48 Å and 4 La at 3.24 Å", "P": "5 Rh (1 at 2.36 and 4 at 2.48 Å) and 4 La at 3.24 Å"}, "lowest_mixture_of_other_formulas": [{"formula": "Rh2P", "space_group": "Fm-3m", "share_of_atoms": 0.6, "formation_energy_eV_per_atom": -0.844, "structure_is_from": "the Materials Project"}, {"formula": "LaAs", "space_group": "Fm-3m", "share_of_atoms": 0.4, "formation_energy_eV_per_atom": -1.838, "structure_is_from": "the Materials Project"}], "energy_above_that_mixture_meV_per_atom": 116}, "notes_on_the_results": {"notes": ["Through its 4 As and 4 P, La shares faces with 4 La and 5 Rh, edges with 4 La and 4 Rh, and corners with 4 La and 12 Rh. Through its 4 P, Rh1 shares edges with 4 La and 4 Rh, and corners with 8 La and 8 Rh (Rh–P–Rh 119 to 121°). Through its 4 As and 1 P, Rh2 shares faces with 5 La, edges with 4 Rh, and corners with 4 La and 8 Rh (Rh–P/As–Rh 119 to 121°).", "The formation energy is relative to double hcp La, fcc Rh, black As (not its usual form) and black P (measured enthalpies usually start from red P or else from white P, which lies higher).", "The magnetic order is undecided, since the lowest states are too close to rank with confidence. DFT often gives a metal weak moments that the real one lacks, so this one's may not be real."]}, "run_times": {"relaxation_and_ground_state": ["The learned potential PET-MAD, first guess at the structure, which DFT may not use (10 atoms): 18 s on 4 vCPUs (AMD EPYC).", "r²SCAN single point, 7 runs (10 atoms): from 16 s (192 k-points, light settings) to 79 s (486 k-points, spin-polarised) on 4 vCPUs (Intel Xeon), summing to 4.1 min.", "r²SCAN single point, 6 runs (spin-polarised): from 8 s (20 atoms, 98 k-points, light settings) to 29 s (40 atoms, 49 k-points, light settings) on 16 vCPUs (AMD EPYC), summing to 92 s.", "r²SCAN relaxation, 8 runs (spin-polarised): from 13 s (10 atoms, 216 k-points, 4 steps) to 2.5 min (40 atoms, 80 k-points, 5 steps) on 16 vCPUs, summing to 9.6 min.", "r²SCAN single point (10 atoms, 192 k-points, spin-polarised, light settings): 2.0 min on 4 vCPUs (Intel Xeon).", "r²SCAN single point, 3 runs (20 atoms, spin-polarised, light settings): from 37 s (98 k-points) to 50 s (128 k-points) on 16 vCPUs, summing to 2.2 min.", "r²SCAN single point with band energies (10 atoms, 512 k-points, bands at 126 k-points, spin-polarised): 18 s on 16 vCPUs (AMD EPYC).", "Together these used 4.1 vCPU-hours."]}}